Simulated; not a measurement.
{"formula": "PbCrPaO6", "space_group": "P312", "property": "refractive index and optical absorption", "method": {"name": "r²SCAN by independent particles, moved to HSE06's gap, without excitons, local fields, phonons or spin–orbit coupling", "program": "dft", "known_error": "We have no test on magnets, and in our tests on 54 other crystals with direct gaps over 1.2 eV, it missed the refractive index measured below the gap by 3% on average."}, "notes": ["The onsets share the error of HSE06's gap. In our tests on 44 magnetic insulators of 3d metals, HSE06 missed the measured gap, mostly an edge of absorption, by 0.7 eV on average, and was usually too wide.", "The remaining notes are on the crystal's structure and ground state.", "Few compounds of Pa have been made, so a missing competing phase is likelier than usual.", "r²SCAN can choose the wrong magnetic order, or give one to a crystal that really has none."], "caution": "Some of these results are doubtful; see the notes after them.", "values": {"refractive_index_at_long_wavelengths": 2.21, "electronic_permittivity": 4.87, "refractive_index_at_589_nm": 2.28, "refractive_index_at_589_nm_by_polarisation": {"across c": 2.32, "along c": 2.21}, "birefringence_at_long_wavelengths": 0.088, "birefringence_at_589_nm": 0.109, "abbe_number": 20, "onset_of_direct_absorption_at_1_per_μm_eV": 3.37, "onset_above_band_gap_eV": 0.51, "onset_of_direct_absorption_at_10_per_μm_eV": 3.6, "direct_absorption_at_589_nm_per_μm": 0, "efficiency_of_an_ideal_solar_cell_0.5_μm_thick_by_direct_absorption_percent": 1.9}, "structure": {"cell": {"a": 5.294, "c": 4.787}, "sites": [["Pb", "1a", 0, 0, 0], ["Cr", "1c", "1/3", "2/3", 0], ["Pa", "1f", "2/3", "1/3", 0.5], ["O", "6l", 0.0188, 0.3586, 0.2353]], "relaxed_in": "r²SCAN", "starting_structure": "a calculated one from the Alexandria database"}, "ground_state": {"method": "r²SCAN", "program": "dft", "energy_above_hull_meV_per_atom": 175, "magnetic_order": "antiferromagnetic"}, "notes_on_the_results": {"notes": ["Every transition is moved up by 1.59 eV, which makes the least direct gap 3.15 eV, as in HSE06. The band gap in HSE06 is 2.86 eV, and without phonons nothing is absorbed between the two.", "The transition across r²SCAN's least direct gap is weak: its Kane energy 2|p|²/m is 0.03 eV, as a mean over polarisations (0.04 across c and 0.00 along c). The first transition at that point whose mean Kane energy is 1 eV or more lies 2.09 eV higher.", "Some polarisation reaches 1 per μm at 3.22 eV, and at 3.80 eV all of them do, a spread of 0.58 eV. By axis, it is first reached at 3.32 eV across c and 3.80 eV along c.", "Up to 10 eV, the mean ε₂, smoothed by 0.1 eV, has peaks of 1.4 at 3.7 eV and 6.3 at 8.2 eV.", "Sunlight (AM1.5G) offers 2.7 mA/cm² above the band gap of 2.86 eV, of which a film 500 nm thick on a mirror, with no reflection at its front, absorbs 0.8 by direct transitions. With only the radiative loss of a perfect absorber with that gap, a film's efficiency would be 1.9%. That is as uncertain as the absorption near the edge.", "The shift exceeds the gap that it corrects, so the strength of the absorption near the edge is uncertain. Where that absorption is strong, the index is uncertain too, even at long wavelengths. In a magnet one shift for all transitions is crude, and those within an ion's own shell, which colour many such crystals, are missing. If p, d or f levels of Pb and Pa form a band edge, spin–orbit coupling mixes them, which can brighten a weak or forbidden transition, though not one that parity forbids, and can shrink the spread between polarisations. r²SCAN misplaces the f levels of Pa, so the transitions from or to them are unreliable.", "The order of its spins splits polarisations that the given structure makes alike, so the spread of the onsets is unsure, and the birefringence may owe something to that order.", "The remaining notes are on the crystal's structure and ground state.", "Without a U, the gap in r²SCAN of a compound with moments on an open d shell can be several times too narrow."]}, "run_times": {"this_property": ["HSE06 single point (18 atoms, 32 k-points, spin-polarised): 3.8 min on 16 vCPUs (Intel Xeon).", "r²SCAN single point with independent-particle optics, 2 runs (18 atoms, 192 k-points, spin-polarised): 38 s (1 k-point for the optics, 60 empty bands) and 21 min (86 empty bands, k·p interpolation between the k-points) on 16 vCPUs.", "Together these used 6.8 vCPU-hours."]}}